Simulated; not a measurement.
{"formula": "TbHSe", "space_group": "P-6m2", "property": "relaxed structure and formation energy", "method": {"name": "r²SCAN", "program": "our DFT code", "known_error": "On compounds of trivalent lanthanides with 4f in the core in our tests, it missed measured volumes by 1.5% and five formation enthalpies by 0.1 eV per atom on average. Its competing phases and elements may have used any of our builds. Put on one zero, their energies agreed within 0.13 meV per atom in nine of ten, but about one magnetic run in fifty ended in another state."}, "notes": ["A learned potential took the relaxation's first steps, and DFT finished it. No distortion of lower symmetry was looked for, except any that an order of spins or orbitals brings, so the crystal may be unstable against one.", "The hull is built from a list of measured and predicted phases of these elements, in the same method. Most of those were relaxed by a learned potential and then loosely by DFT, which in a few left the potential's cell as it was.", "The formation energy leaves out zero-point energy, which matters with so much hydrogen.", "The relaxed crystal is itself among the listed phases, one from the Materials Project.", "Tb is calculated as trivalent, with its 4f electrons held in the core, so their moment and levels are left out. Its PAW file is pslibrary's, regenerated with an added f projector that was set by agreement with VASP.", "Holding 4f in the core leaves false steps in formation energy from one lanthanide to the next. The energy above the hull mostly cancels these steps. A frozen 4f shell overstates the lanthanides' contraction. In our r²SCAN tests against measured cells, insulators' volumes were typically 2% too large with Pr or Nd and 1 to 2% too small with Dy to Tm, against 0.5% too large with Y, La or Lu.", "The gap in r²SCAN is usually too narrow, but the 4f levels that are left out, above all Pr's and Tb's, can really lie inside a wide gap, and make the real one narrower still."], "caution": "Some of these results are doubtful; see the notes after them.", "structure": {"cell": {"a": 3.847, "c": 3.923}, "sites": [["Tb", "1a", 0, 0, 0], ["H", "1c", "1/3", "2/3", 0], ["Se", "1f", "2/3", "1/3", 0.5]], "relaxed_in": "r²SCAN", "before_relaxation": {"source": "a calculated one from the Materials Project", "space_group": "P-6m2", "cell": {"a": 3.851, "c": 3.92}, "sites": [["Tb", "1a", 0, 0, 0], ["H", "1c", "1/3", "2/3", 0], ["Se", "1f", "2/3", "1/3", 0.5]]}}, "values": {"formation_energy_eV_per_atom": -1.688, "energy_above_hull_meV_per_atom": 0, "band_gap_eV": 2.04, "gap_is_direct": false, "least_direct_gap_eV": 2.37, "density_g_per_cm3": 7.89, "volume_Å3_per_atom": 16.76, "magnetic_order_without_4f_moments": "none", "dimensions_of_bonding": 3, "is_polar": false, "nearest_neighbours_Å": {"Tb–H": 2.22, "Tb–Se": 2.96}, "neighbours": {"Tb": "3 H at 2.22 Å and 6 Se at 2.96 Å", "H": "3 Tb at 2.22 Å", "Se": "6 Tb at 2.96 Å"}, "shortest_distances_of_other_pairs_Å": {"Tb–Tb": 3.85}, "lowest_mixture_of_other_formulas": [{"formula": "Tb2H4Se", "space_group": "R-3m", "share_of_atoms": 0.583, "formation_energy_eV_per_atom": -1.142, "structure_is_from": "Alexandria"}, {"formula": "Tb2Se3", "space_group": "Fddd", "share_of_atoms": 0.417, "formation_energy_eV_per_atom": -2.201, "structure_is_by_analogy": true}], "energy_above_that_mixture_meV_per_atom": -105}, "notes_on_the_results": {"notes": ["Through its 3 H and 6 Se, Tb shares faces with 8 Tb, and corners with 12 Tb.", "The formation energy is relative to hcp Tb (taken without spin, though weak 5d moments would lower that metal by about 20 meV per atom in r²SCAN with 4f frozen), H₂ molecules and trigonal Se.", "Learned potentials relaxed some other structures of this formula and put them higher, and DFT didn't calculate them, so one may still be lower. The nearest is in space group P6_3/mmc, and is estimated to lie about 20 meV per atom higher.", "No moments survive from a start with parallel spins.", "The band gap is indirect, from A to Γ. The least direct gap lies at A."]}, "run_times": {"relaxation_and_ground_state": ["The learned potential PET-OMat, first guess at the structure, which DFT may not use (3 atoms): 8 s on 4 vCPUs (Intel Xeon).", "Our DFT code, r²SCAN single point, 2 runs (3 atoms): 6 s (6×6×6 k-mesh, spin-polarised) and 6 s (10×10×10 k-mesh) on 4 vCPUs (Intel Xeon 6975P-C).", "Our DFT code, r²SCAN relaxation (3 atoms, 6×6×6 k-mesh, 5 steps): 7 s on 4 vCPUs (Intel Xeon 6975P-C).", "Our DFT code, r²SCAN single point with band energies, 2 runs (3 atoms, 6×6×6 k-mesh): 7 s (bands at 13 k-points) and 9 s (bands at 120 k-points) on 4 vCPUs.", "Together these used 2.9 vCPU-minutes."]}}